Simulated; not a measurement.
{"material": "amorphous Al₈₉Nb₁₁ oxide", "family": "amorphous high-κ oxides", "design": {"base": "Al", "second": "Nb", "second_percent": 11, "third": null, "third_percent": 0, "fourth": null, "fourth_percent": 0, "nitrogen": 0}, "nominal_atomic_percent": {"Al": 34.1, "Nb": 4.21, "O": 61.69}, "method": "One cell of this glass, which learned potentials quenched from the melt and DFT then relaxed. One cell's values scatter about the glass's. Springs kept the hot anions from pairing. So fast a quench leaves more disorder than a real glass has, and the composition may really crystallise or unmix. VASP then calculated the cells in r²SCAN+rVV10 at one k-point, without spin. A cell counts as relaxed if no force is over 0.15 eV/Å. A learned potential proposes how the ions follow a strain or a field, and directions in which it slides are pinned. That can leave one cell's modulus a fifth too high. The moduli are Voigt's averages, an upper bound. Neighbours are counted within 1.32 times the cation's usual distance to its three nearest anions, and their means are over the cations. The mean bond length averages each kind of bond's median. The formation energy is from the elements' crystals and molecules, whose runs had their own cutoff and k-meshes, with no correction. The electrons' responses are plain r²SCAN's. The spectrum is of independent electrons on a finer mesh, with the empty bands raised by HSE06's shift. Tauc's line is fitted where α is 30,000 to 200,000 per cm, and no gap is given where it ends well below the cells' lowest transitions. The index is at 633 nm, from ε∞ in a finite field, with that spectrum's dispersion.", "check_against_measurements": {"summary": "Against measurements on dense films and bulk glasses of oxides and oxynitrides, this method's mean error, and its root-mean-square error in a change, were: density 1% low and 5% (45 cases); Young's modulus 18% low and 21% (29 cases); index 1% high and 3% (34 cases); dielectric constant κ 3% low and 37% (76 cases); Tauc gap 13% low and 23% (31 cases, and 1 with no value). Over amorphous materials of all sorts, they were 1% high and 2% for 50 bond lengths, and 1% high and 13% for 53 coordination numbers. No formation energy or thermal conductivity was compared.", "properties": {"density": {"bar": "met", "least_change_taken_as_resolved": "12%"}, "Young's modulus": {"bar": "missed, with an error in a change of 21% (23% among films), against a bar of 11% and 64% for predicting no change", "least_change_taken_as_resolved": "26%"}, "refractive index": {"bar": "missed, with an error in a change of 4.1% among films, against a bar of 3.5% and 19% for predicting no change", "least_change_taken_as_resolved": "7%"}, "dielectric constant κ": {"bar": "missed, with an error in a change of 37% (45% among films), against a bar of 15% and 90% for predicting no change", "least_change_taken_as_resolved": "57%"}, "Tauc gap": {"bar": "missed, with an error in a change of 23%, against a bar of 9% and 39% for predicting no change", "least_change_taken_as_resolved": "26%"}, "mean bond length": {"bar": "missed, with an error in a change of 2.7% among films, against a bar of 2% and 22% for predicting no change", "least_change_taken_as_resolved": "4%"}, "mean coordination number": {"bar": "missed, with an error in a change of 13% (15% among films), against a bar of 10% and 69% for predicting no change", "least_change_taken_as_resolved": "17%"}}}, "atoms_in_the_cell": {"Al": 34, "Nb": 4, "O": 61}, "density_g_per_cm3": 3.482, "youngs_modulus_gpa": 168.231, "mean_coordination": 4.816, "mean_bond_length_angstrom": 1.839, "formation_energy_ev_per_atom": -3.184, "bulk_modulus_gpa": 123.499, "shear_modulus_gpa": 66.079, "failures": [], "structure_from_the_learned_potential": {"cubic_cell_side_angstrom": 10.267, "positions_angstrom": {"Al": [[3.769, 0.383, 2.916], [9.128, 2.473, 2.302], [8.735, 7.348, 8.216], [6.417, 4.174, 5.29], [0.706, 5.224, 7.865], [7.581, 8.55, 0.034], [0.305, 4.224, 4.926], [5.019, 1.735, 9.398], [5.601, 7.568, 7.773], [8.334, 4.383, 7.389], [3.304, 4.11, 5.769], [2.497, 3.458, 8.87], [2.024, 1.839, 6.297], [2.456, 8.182, 7.275], [2.652, 3.696, 1.256], [6.715, 0.556, 1.615], [0.932, 1.68, 3.724], [0.962, 8.122, 9.518], [4.769, 8.394, 5.022], [2.112, 6.899, 4.706], [5.069, 1.324, 5.237], [1.863, 0.712, 9.474], [5.214, 4.534, 8.054], [9.97, 10.068, 1.065], [5.453, 8.193, 1.982], [4.287, 9.203, 9.626], [8.198, 8.603, 2.98], [2.383, 8.262, 1.477], [7.48, 3.536, 10.085], [3.92, 6.239, 10.153], [10.034, 2.636, 9.577], [4.477, 5.74, 3.148], [7.404, 5.913, 2.408], [7.614, 7.074, 5.533]], "Nb": [[7.581, 1.363, 7.233], [5.85, 3.136, 2.383], [0.508, 6.157, 2.286], [9.992, 9.462, 5.842]], "O": [[1.389, 4.555, 2.111], [3.278, 5.409, 4.452], [3.813, 9.169, 2.017], [8.846, 7.873, 6.535], [9.031, 3.16, 0.693], [1.404, 9.478, 0.597], [1.754, 3.22, 5.145], [2.297, 2.381, 0.185], [1.398, 6.92, 8.148], [5.003, 4.507, 6.306], [8.933, 9.514, 4.424], [5.781, 9.162, 0.314], [3.234, 7.873, 10.137], [6.298, 0.942, 8.478], [9.1, 0.257, 7.186], [4.34, 3.144, 8.66], [8.583, 2.767, 8.531], [5.09, 1.296, 2.198], [9.088, 5.476, 2.206], [6.544, 0.659, 5.881], [1.998, 7.479, 3.029], [6.623, 9.453, 2.786], [4.628, 6.491, 1.485], [1.138, 8.222, 5.774], [4.357, 10.102, 4.557], [4.267, 8.689, 7.933], [9.191, 5.703, 8.343], [7.486, 5.434, 6.068], [5.666, 2.755, 4.338], [0.763, 3.995, 9.132], [7.17, 7.395, 1.415], [6.223, 2.276, 0.353], [6.851, 4.41, 8.646], [8.12, 10.146, 0.706], [2.441, 4.553, 7.299], [4.837, 6.175, 8.611], [0.933, 0.77, 5.332], [9.673, 8.508, 2.062], [0.62, 5.877, 4.379], [1.85, 1.872, 8.009], [10.151, 1.035, 2.387], [6.095, 7.833, 6.092], [4.125, 3.979, 2.253], [3.745, 2.138, 6.027], [1.143, 6.953, 0.691], [9.99, 4.344, 6.543], [6.834, 4.477, 1.293], [9.411, 8.287, 9.527], [5.037, 7.416, 3.618], [1.65, 9.409, 8.327], [7.486, 3.062, 6.296], [7.854, 7.085, 3.832], [0.108, 0.967, 9.894], [3.74, 0.556, 9.624], [7.486, 1.959, 2.555], [3.375, 7.641, 5.808], [6.194, 4.986, 3.57], [2.497, 1.497, 3.054], [3.052, 4.774, 10.152], [9.912, 3.057, 3.777], [7.084, 7.813, 8.695]]}}, "structure_relaxed_by_dft": {"cubic_cell_side_angstrom": 10.26, "positions_angstrom": {"Al": [[3.765, 0.377, 2.908], [9.121, 2.477, 2.303], [8.736, 7.338, 8.219], [6.41, 4.17, 5.289], [0.7, 5.221, 7.861], [7.572, 8.541, 0.033], [0.3, 4.227, 4.923], [5.007, 1.738, 9.406], [5.597, 7.568, 7.761], [8.323, 4.376, 7.385], [3.299, 4.098, 5.758], [2.492, 3.455, 8.858], [2.02, 1.833, 6.289], [2.454, 8.185, 7.263], [2.64, 3.698, 1.251], [6.715, 0.551, 1.63], [0.932, 1.696, 3.726], [0.968, 8.121, 9.506], [4.776, 8.39, 5.012], [2.116, 6.892, 4.704], [5.068, 1.321, 5.234], [1.86, 0.714, 9.471], [5.203, 4.534, 8.047], [9.97, 10.064, 1.063], [5.452, 8.183, 1.981], [4.286, 9.197, 9.62], [8.203, 8.595, 2.975], [2.386, 8.255, 1.473], [7.47, 3.546, 10.079], [3.91, 6.236, 10.137], [10.021, 2.633, 9.572], [4.47, 5.739, 3.144], [7.401, 5.907, 2.403], [7.615, 7.071, 5.53]], "Nb": [[7.579, 1.361, 7.241], [5.843, 3.136, 2.384], [0.5, 6.169, 2.286], [9.981, 9.457, 5.835]], "O": [[1.385, 4.557, 2.109], [3.279, 5.399, 4.448], [3.82, 9.157, 2.008], [8.853, 7.859, 6.536], [9.02, 3.154, 0.692], [1.41, 9.476, 0.593], [1.744, 3.211, 5.128], [2.295, 2.377, 0.185], [1.39, 6.917, 8.132], [4.995, 4.498, 6.302], [8.931, 9.512, 4.409], [5.777, 9.151, 0.316], [3.227, 7.87, 10.118], [6.297, 0.952, 8.491], [9.105, 0.253, 7.185], [4.332, 3.142, 8.653], [8.574, 2.77, 8.52], [5.092, 1.287, 2.195], [9.081, 5.458, 2.223], [6.536, 0.654, 5.89], [2.015, 7.463, 3.022], [6.623, 9.44, 2.793], [4.62, 6.487, 1.475], [1.141, 8.221, 5.764], [4.359, 10.09, 4.549], [4.265, 8.692, 7.923], [9.18, 5.691, 8.353], [7.474, 5.433, 6.069], [5.665, 2.754, 4.337], [0.759, 3.986, 9.122], [7.17, 7.388, 1.412], [6.211, 2.296, 0.363], [6.838, 4.41, 8.639], [8.118, 10.132, 0.718], [2.43, 4.546, 7.286], [4.828, 6.178, 8.597], [0.928, 0.766, 5.326], [9.684, 8.49, 2.065], [0.623, 5.88, 4.382], [1.856, 1.867, 8.002], [10.148, 1.04, 2.388], [6.098, 7.838, 6.085], [4.115, 3.97, 2.247], [3.739, 2.138, 6.012], [1.146, 6.951, 0.687], [9.978, 4.339, 6.54], [6.836, 4.485, 1.294], [9.407, 8.287, 9.522], [5.043, 7.405, 3.614], [1.649, 9.407, 8.316], [7.477, 3.055, 6.289], [7.852, 7.082, 3.83], [0.103, 0.965, 9.887], [3.735, 0.552, 9.625], [7.482, 1.958, 2.562], [3.381, 7.639, 5.799], [6.192, 4.975, 3.564], [2.495, 1.49, 3.055], [3.042, 4.772, 10.139], [9.889, 3.06, 3.783], [7.081, 7.8, 8.689]]}}, "run_times": ["melt and quench on the learned potential PET-MAD-S 1.6 (with VASP's single points, to correct its pressure), 6 runs (99 to 100 atoms): 4,561 to 4,673 s each on 4 vCPUs (AMD EPYC).", "r²SCAN+rVV10 relaxation in VASP, 6 runs (99 to 100 atoms): 214 to 415 s each on 16 vCPUs (AMD EPYC, Intel Xeon).", "r²SCAN response to a field in VASP, 4 runs (99 to 100 atoms): 583 to 1,264 s each on 16 vCPUs (AMD EPYC, Intel Xeon).", "r²SCAN+rVV10 force constants in VASP, 4 runs (99 to 100 atoms): 348 to 548 s each on 16 vCPUs (AMD EPYC, Intel Xeon).", "r²SCAN+rVV10 elastic constants in VASP, 6 runs (99 to 100 atoms): 562 to 1,047 s each on 16 vCPUs (AMD EPYC, Intel Xeon).", "HSE06 levels in VASP, 4 runs (99 to 100 atoms): 127 to 172 s each on 16 vCPUs (AMD EPYC, Intel Xeon).", "r²SCAN optical spectrum in VASP, 4 runs (99 to 100 atoms): 271 to 669 s each on 16 vCPUs (AMD EPYC, Intel Xeon)."]}